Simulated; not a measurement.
{"formula": "CaLa2Si2", "space_group": "P4/mbm", "property": "optical response and colour of a metal", "method": {"name": "r²SCAN", "program": "dft", "known_error": "In our tests on 21 metals, its reflectance near 633 nm missed the measured one by 4 percentage points in the median, but by 19 to 28 in copper, TiN and AuAl₂, and in an earlier test by 38 in VN."}, "notes": ["The spectrum is that of independent particles, without local fields or spin–orbit coupling. The free electrons' damping isn't calculated, but taken as 0.1 eV. The transitions between bands are smeared by 0.1 eV, and their lifetimes, which would smooth peaks and dips, are left out.", "A reflectance is a flat surface's at normal incidence, and the colour is that of its mirror reflection in daylight. They and ε are means over polarisations. The film is free-standing and has that mean ε, and the sunlight is AM1.5G. The sphere is far smaller than the wavelength, and a value for a range is a mean over photon energy.", "r²SCAN misplaces the f levels of La, so the transitions from or to them are unreliable.", "The lowest plasmon is taken as the first energy at which ε₁ rises through zero with an ε₂ under 2, or under 5 if that zero is sharp. The strongest peak of energy loss can lie far higher. Over 8 eV ε₁ often grazes zero, so the plasmon can be many eV wide, and another zero could have counted. Its energy hasn't been tested against measurement."], "values": {"unscreened_plasma_energy_of_free_electrons_eV": 2.08, "polarisation_of_plasmon_and_onset": "none, as they are those of the mean ε", "lowest_plasmon_eV": 12.79, "interband_onset_eV": null, "reflectance_percent": {"450 nm": 47, "550 nm": 48, "633 nm": 53, "650 nm": 53}, "permittivity_at_633_nm": {"ε1": 2.2, "ε2": 21}, "interband_ε2": {"0.5 eV": 8.6, "0.75 eV": 8.9, "1 eV": 15, "1.25 eV": 17, "1.5 eV": 20, "2 eV": 20, "3 eV": 12, "5 eV": 7.3}, "colour_CIELAB": {"L*": 75, "a*": 4, "b*": 1, "C*": 4}, "sunlight_absorbed_by_an_opaque_piece_percent": 52, "daylight_through_a_10_nm_film_percent": 27, "width_of_hyperbolic_range_eV": 0.0, "absorption_of_a_small_sphere_in_water_um2_per_um3": {"400 to 700 nm": 16, "700 to 1350 nm": 3.5}, "mean_interband_ε2_from_800_to_2500_nm": 14}, "structure": {"cell": {"a": 7.813, "c": 4.538}, "sites": [["Ca", "2a", 0, 0, 0], ["La", "4h", 0.1782, 0.6782, 0.5], ["Si", "4g", 0.3907, 0.8907, 0]], "relaxed_in": "r²SCAN", "starting_structure": "a guess, made by putting other elements into another crystal's structure, and relaxing or resizing it with learned potentials"}, "ground_state": {"method": "r²SCAN", "program": "dft", "energy_above_hull_meV_per_atom": 0, "magnetic_order": "none"}, "notes_on_the_results": {"notes": ["The mean ε₁ first rises through zero at 0.40 eV, but with an ε₂ of 17 that is too damped to count as a plasmon. The lowest zero that is sharp, or has little loss, is the plasmon at 12.79 eV.", "Up to 8 eV, the mean ε₂ of the transitions between bands has a local peak of 26 at 1.7 eV. It is already over 1 at 0.3 eV, the lowest energy that is looked at, so no onset is given. A clear window, in which it stays under 1 just above the plasmon, is looked for only where the plasmon lies under 5 eV.", "The absorption of a small sphere of it in water has no strong, clear peak between 0.5 and 5 eV, but rises to 57 μm² per μm³ by 5 eV. The sphere's plasmon needs ε₁ near −3.5 and a small ε₂.", "From 3.19 eV to 4.27 eV, ε₁ is negative for one polarisation and positive for another, and that is the widest of several such stretches. But to count as hyperbolic it has to be larger in size than ε₂ in both, and no such range is 0.05 eV wide. Within that stretch it comes nearest at 3.40 eV, where ε is −1.7 + 9.0i across c and 1.6 + 7.8i along c."]}, "run_times": {"this_property": ["r²SCAN single point with independent-particle optics (10 atoms, 216 k-points, 176 bands, k·p interpolation between the k-points): 1.7 min on 4 vCPUs (AMD EPYC)."]}}